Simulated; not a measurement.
{"formula": "Na2UPuBr8", "space_group": "P2/m", "property": "band gap", "method": {"name": "HSE06, without phonons or spin–orbit coupling", "program": "dft", "known_error": "We have no test on such magnets, and in our tests on four magnetic dioxides of actinides HSE06 missed the measured gap by 0.3 eV on average."}, "notes": ["The least direct gap is taken within one spin.", "Spin–orbit coupling, which is left out, splits a partly filled f shell, and may change this gap markedly.", "Coordinates of k are in the reciprocal axes of the conventional cell.", "The remaining notes are on the crystal's structure and ground state.", "A partly filled 5f shell has several states in r²SCAN, and a calculation can end in one that is up to 0.1 eV per atom above the lowest, with another gap and another ranking of the magnetic orders.", "The ground state's moments on uranium and plutonium are the spins alone, without the orbital moments that spin–orbit coupling brings. The real moments on uranium and plutonium, and their order, may be quite different, or they may vanish.", "r²SCAN puts the filled 5f levels of plutonium too high and the empty ones too low, so the real gap may be much wider than r²SCAN's, as it was by 1.5 to 2 eV in our tests of three dioxides.", "r²SCAN+U can choose the wrong magnetic order, or give one to a crystal that really has none."], "caution": "The crystal's structure or ground state is in some doubt; see the notes after the results.", "values": {"band_gap_eV": 1.7, "gap_type": "indirect, but nearly direct", "valence_top_at": "zone-boundary point k = (0.5, 0, −0.5)", "conduction_bottom_at": "zone-boundary point k = (0, 0.5, 0)", "least_direct_gap_eV": 1.72, "least_direct_gap_at": "zone-boundary point k = (0.5, 0, 0)", "band_gap_with_spin_orbit_eV": null, "sizes_of_the_largest_moments_within_atomic_spheres_μB": {"Pu": 4.79, "U": 2.77}}, "structure": {"cell": {"a": 6.694, "b": 8.883, "c": 7.004, "beta": 92.75}, "sites": [["Na", "2i", 0, 0.2513, 0], ["U", "1g", 0.5, 0, 0.5], ["Pu", "1h", 0.5, 0.5, 0.5], ["Br", "2m", 0.2344, 0, 0.1655], ["Br", "2n", 0.2368, 0.5, 0.1712], ["Br", "4o", 0.2706, 0.2519, 0.6571]], "relaxed_in": "r²SCAN+U (U = 1 eV on uranium)", "starting_structure": "a calculated one from the Alexandria database"}, "ground_state": {"method": "r²SCAN+U", "program": "dft", "energy_above_hull_meV_per_atom": 30, "band_gap_eV": 0.41, "band_gap_with_spin_orbit_eV": 0.39, "magnetic_order": "ferromagnetic", "kind_of_order_is_decided_in_this_method": false}, "notes_on_the_results": {"notes": ["Both edges belong to the majority spin.", "HSE06 with spin–orbit coupling isn't set up here for magnets. The change that the coupling makes in r²SCAN+U would leave a gap of 1.68 eV, but what it does to this partly filled shell there needn't hold in HSE06.", "The remaining notes are on the crystal's structure and ground state.", "The magnetic order is undecided, since the lowest states are too close to rank with confidence."]}, "run_times": {"this_property": ["HSE06 single point with band energies, 2 runs (12 atoms, 3×3×3 k-mesh, bands at 10 k-points, spin-polarised): 9.4 to 27 min each on 16 vCPUs (Intel Xeon).", "PBEsol+U single point, 2 runs (12 atoms, 8 k-points, spin-polarised): 21 to 58 s each on 4 vCPUs (Intel Xeon).", "PBEsol+U search for the lowest filling of the orbitals (12 atoms, 8 k-points, spin-polarised, light settings): 4.2 min on 4 vCPUs (Intel Xeon).", "Together these used 10 vCPU-hours."]}}